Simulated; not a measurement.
{"formula": "ScRhGa2", "space_group": "Cmcm", "property": "electric field gradients and quadrupole couplings", "method": {"name": "r²SCAN", "program": "dft", "known_error": "In our tests on 74 crystals, 83 quadrupole couplings of various elements lay typically 10% from the measured ones, and within 25% four times in five, though small ones can be far off."}, "notes": ["The gradients are for atoms at rest. Vzz is the tensor's principal value of largest size. A coupling is the size of eQVzz/h, for the isotope's tabulated quadrupole moment Q (Stone, IAEA, INDC(NDS)-0833, 2021)."], "caution": "Some of these results are doubtful; see the notes after them.", "structure": {"cell": {"a": 4.209, "b": 9.634, "c": 6.514}, "sites": [["Sc", "4c", 0, 0.0809, 0.25], ["Rh", "4c", 0, 0.7978, 0.25], ["Ga", "8f", 0, 0.3676, 0.0511]], "relaxed_in": "r²SCAN", "starting_structure": "a calculated one from the Open Quantum Materials Database"}, "values": {"sites": {"Sc": {"Vzz_1e21_V_per_m2": -2.95, "asymmetry": 0.73, "isotope": "45Sc", "quadrupole_coupling_size_MHz": 15.7, "highest_NQR_line_MHz": 3.18}, "Rh": {"Vzz_1e21_V_per_m2": 4.05, "asymmetry": 0.88}, "Ga": {"Vzz_1e21_V_per_m2": 4.84, "asymmetry": 0.03, "Vzz_axis": "at 46° to its shortest bond (to Rh)", "isotope": "69Ga", "quadrupole_coupling_size_MHz": 20.0, "highest_NQR_line_MHz": 10.0}}}, "ground_state": {"method": "r²SCAN", "program": "dft", "energy_above_hull_meV_per_atom": 24, "magnetic_order": "none"}, "notes_on_the_results": {"notes": ["Among the atoms of Ga, Vzz lies along 2 different directions.", "By Löwdin's projections, Ga's p orbital along the axis of Vzz holds 0.74 electrons, and the two across it 0.83 each on average. These counts move charge from anions to cations, so they compare only between sites with like neighbours, and to about 0.03 electron. In our tests an imbalance of under 0.2 electron followed the gradient poorly.", "At Sc and Rh, a coarser mesh of k-points may change the gradient by up to a quarter, or by 0.04 × 10²¹ V/m² where it is small.", "Where the asymmetry is near 1, Vzz's sign and axis say little.", "The remaining notes are on the crystal's structure and ground state.", "The crystal's relaxation began in space group P2_1/m with 8 atoms in the primitive cell, and ended within 0.03 Å of the higher symmetry of space group Cmcm."]}, "run_times": {"this_property": ["r²SCAN single point with electric field gradients, 2 runs (8 atoms): 17 s (1,344 k-points) and 38 s (3,072 k-points) on 16 vCPUs (AMD EPYC).", "r²SCAN single point (8 atoms, 720 k-points): 17 s on 16 vCPUs (AMD EPYC).", "Together these used 19 vCPU-minutes."]}}